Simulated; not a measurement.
{"formula": "NaCu3Ru4O12", "space_group": "Im-3", "property": "Mössbauer parameters", "of": {"nucleus": "99Ru"}, "method": {"name": "r²SCAN", "program": "dft", "known_error": "In our tests its isomer shifts missed 11 measured ones by 0.06 mm/s on average, of a range of 1.9."}, "notes": ["The parameters are for atoms at rest. Velocities are for the γ ray of 89.4 keV. They are calculated without the U, on the structure and in the magnetic order that r²SCAN+U gave. The coupling is eQVzz, for the excited level's tabulated quadrupole moment Q of +231 mb (Stone, IAEA, INDC(NDS)-0833, 2021).", "The hyperfine field rests on the calculated magnetic order, leaves out its orbital and dipolar parts, which can be as large, and isn't given as a value. In our tests on two oxides, with parallel spins, it was 0.9 and 2.9 times the measured one.", "The isomer shift is against Ru metal, from the density at the nucleus by a straight line that is fitted to the measured shifts of 11 sites. Four of those are complex ions, which we calculated in salts of our own choice. We haven't compared this nucleus's calculated couplings with measured ones.", "The gradients are those of the magnetic state, whose order, uneven filling of the orbitals or slight distortion can give a site a gradient or an asymmetry that the structure's symmetry forbids.", "The gradient at Ru depends on how its open d shell is filled, which spin–orbit coupling, left out here, can change. In our tests on four salts of Fe with nearly degenerate d orbitals, the splittings were mostly 1.6 to 3 times too large.", "The remaining notes are on the crystal's structure and ground state.", "r²SCAN+U can choose the wrong magnetic order, or give one to a crystal that really has none."], "caution": "Some of these results are doubtful; see the notes after them.", "values": {"sites": {"Ru": {"isomer_shift_mm_per_s": -0.27, "quadrupole_coupling_mm_per_s": -0.05, "Vzz_1e21_V_per_m2": -0.64, "asymmetry": 0, "Vzz_axis": "along ⟨111⟩", "contact_hyperfine_field_T": null}}}, "structure": {"cell": {"a": 7.396}, "sites": [["Na", "2a", 0, 0, 0], ["Cu", "6b", 0, 0.5, 0.5], ["Ru", "8c", 0.25, 0.25, 0.25], ["O", "24g", 0, 0.1776, 0.3099]], "relaxed_in": "r²SCAN+U (U = 3 eV on Cu)", "starting_structure": "a measured one from the Crystallography Open Database"}, "ground_state": {"method": "r²SCAN+U", "program": "dft", "energy_above_hull_meV_per_atom": 5, "magnetic_order": "ferrimagnetic"}, "notes_on_the_results": {"notes": ["At Ru, a coarser mesh of k-points changes the quadrupole coupling by 0.01 mm/s.", "At Ru the calculation gives a contact hyperfine field of −27.9 T, counted as positive along the crystal's net spin moment.", "By Löwdin's projections, Ru's d orbitals hold 6.22 electrons, and dxy + dx²−y² − (dxz + dyz)/2 − dz² is −0.01, with z along the axis of Vzz. These counts move charge from anions to cations, so they compare only between sites with like neighbours, and to about 0.03 electron. A positive imbalance makes Vzz more positive, but uneven p orbitals, which aren't counted, often outweigh it.", "The remaining notes are on the crystal's structure and ground state.", "The electrons with a U may settle in several states, and this is the lowest that a search found in this cell.", "The crystal comes out as a metal with its U, which suits insulators: a U favours moments, and an order of charges or orbitals that would open a gap can be missed.", "The ground state leaves out spin–orbit coupling, which is strong on Ru, and can change or remove the moments, and with them the order and any gap."]}, "run_times": {"this_property": ["r²SCAN single point (20 atoms, 4×4×4 k-mesh, spin-polarised): 23 s on 4 vCPUs (AMD EPYC).", "r²SCAN single point, 2 runs (20 atoms, 8×8×8 k-mesh, spin-polarised): 26 to 33 s each on 16 vCPUs (AMD EPYC).", "r²SCAN single point with electric field gradients, 2 runs (20 atoms, spin-polarised): 27 s (8×8×8 k-mesh) and 33 s (864 k-points) on 16 vCPUs (AMD EPYC).", "Together these used 33 vCPU-minutes."]}}